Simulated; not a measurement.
{"formula": "PdAg2Zn6", "space_group": "P-62m", "property": "optical response and colour of a metal", "method": {"name": "r²SCAN", "program": "dft", "known_error": "In our tests on 21 metals, its reflectance near 633 nm missed the measured one by 4 percentage points in the median, but by 19 to 28 in copper, TiN and AuAl₂, and in an earlier test by 38 in VN."}, "notes": ["The spectrum is that of independent particles, without local fields or spin–orbit coupling. The free electrons' damping isn't calculated, but taken as 0.1 eV. The transitions between bands are smeared by 0.1 eV, and their lifetimes, which would smooth peaks and dips, are left out.", "A reflectance is a flat surface's at normal incidence, and the colour is that of its mirror reflection in daylight. They and ε are means over polarisations. The film is free-standing and has that mean ε, and the sunlight is AM1.5G. The sphere is far smaller than the wavelength, and a value for a range is a mean over photon energy. The dip is the lowest clear local minimum from 390 to 750 nm, and its place is only rough.", "r²SCAN puts the filled d bands of Ag too high, so any transitions from them begin too low, in a true metal by some tenths of an eV.", "The lowest plasmon is taken as the first energy at which ε₁ rises through zero with an ε₂ under 2, or under 5 if that zero is sharp. The strongest peak of energy loss can lie far higher. Over 8 eV ε₁ often grazes zero, so the plasmon can be many eV wide, and another zero could have counted. Its energy hasn't been tested against measurement."], "values": {"unscreened_plasma_energy_of_free_electrons_eV": 7.58, "least_unscreened_plasma_energy_over_polarisations_eV": 6.51, "polarisation_of_plasmon_and_onset": "across c", "lowest_plasmon_eV": 10.96, "interband_onset_eV": null, "reflectance_percent": {"450 nm": 61, "550 nm": 63, "633 nm": 75, "650 nm": 77}, "permittivity_at_633_nm": {"ε1": -14, "ε2": 12}, "dip_in_reflectance": {"wavelength_nm": 500, "reflectance_percent": 61}, "interband_ε2": {"0.5 eV": 81, "0.75 eV": 49, "1 eV": 22, "1.25 eV": 18, "1.5 eV": 14, "2 eV": 12, "3 eV": 13, "5 eV": 3.5}, "plasmonic_quality_−ε1/ε2_at_633_nm": 1.2, "colour_CIELAB": {"L*": 85, "a*": 6, "b*": 3, "C*": 7}, "sunlight_absorbed_by_an_opaque_piece_percent": 22, "daylight_through_a_10_nm_film_percent": 28, "width_of_hyperbolic_range_eV": 0.0, "absorption_of_a_small_sphere_in_water_um2_per_um3": {"400 to 700 nm": 16, "700 to 1350 nm": 2.4}, "mean_interband_ε2_from_800_to_2500_nm": 31}, "structure": {"cell": {"a": 7.47, "c": 2.792}, "sites": [["Pd", "1a", 0, 0, 0], ["Ag", "2d", "1/3", "2/3", 0.5], ["Zn", "3f", 0.3577, 0, 0], ["Zn", "3g", 0.7042, 0, 0.5]], "relaxed_in": "r²SCAN", "starting_structure": "a calculated one from the Alexandria database"}, "ground_state": {"method": "r²SCAN", "program": "dft", "energy_above_hull_meV_per_atom": 86, "magnetic_order": "none"}, "notes_on_the_results": {"notes": ["The free electrons' plasma energy is 7.58 eV (8.1 across c and 6.5 along c). The plasmon is given for light polarised across c, where the crystal conducts best. With the transitions between bands, the lowest plasmon lies at 10.96 eV, where that polarisation's ε₁ rises through zero and ε₂, with the free electrons' part, is 1.5.", "For light polarised across c, the ε₂ of the transitions between bands is already over 1 at 0.3 eV, the lowest energy that is looked at, so no onset is given. A clear window, in which it stays under 1 just above the plasmon, is looked for only where the plasmon lies under 5 eV.", "At 633 nm, by axis, ε is −15 + 9.0i across c and −12 + 18i along c. Depending on the polarisation, it reflects 79% across c and 67% along c, a contrast of 12 points.", "The absorption of a small sphere of it in water has no strong, clear peak between 0.5 and 5 eV, but rises to 154 μm² per μm³ by 5 eV. The sphere's plasmon needs ε₁ near −3.5 and a small ε₂."]}, "run_times": {"this_property": ["r²SCAN single point with independent-particle optics (9 atoms, 576 k-points, 113 bands, k·p interpolation between the k-points): 92 s on 4 vCPUs (AMD EPYC)."]}}